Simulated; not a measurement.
{"formula": "BiFePaO5", "space_group": "C2/c", "property": "band gap", "method": {"name": "HSE06, without phonons or spin–orbit coupling, but for the values that name the coupling", "program": "dft", "known_error": "In our tests on 44 magnetic insulators of 3d metals, HSE06 missed the measured gap, mostly an edge of absorption, by 0.7 eV on average, and was usually too wide."}, "notes": ["HSE06's band edges were sought on its k-mesh, at points where the ground state's bands lie at or near their edges, and where its own levels pointed to a narrower gap. So a place that symmetry doesn't fix is usually taken from those bands, and is only rough.", "That is with the moments along c, and is only an estimate, since a magnet's band edges may be other states in the two methods.", "Coordinates of k are in the reciprocal axes of the conventional cell.", "The remaining notes are on the crystal's structure and ground state.", "Few compounds of Pa have been made, so a missing competing phase is likelier than usual.", "r²SCAN+U can choose the wrong magnetic order, or give one to a crystal that really has none."], "values": {"band_gap_eV": 2.4, "gap_type": "indirect", "valence_top_at": "Γ", "conduction_bottom_at": "near k = (0.39, 0.05, 0.25)", "least_direct_gap_eV": 2.49, "least_direct_gap_at": "near k = (0.39, 0.05, 0.25)", "band_gap_with_spin_orbit_eV": 2.04, "sizes_of_the_largest_moments_within_atomic_spheres_μB": {"Fe": 3.27}}, "structure": {"cell": {"a": 7.145, "b": 9.972, "c": 6.608, "beta": 93.53}, "sites": [["Bi", "4a", 0, 0, 0], ["Fe", "4e", 0, 0.2669, 0.25], ["Pa", "4e", 0, 0.6033, 0.25], ["O", "4e", 0, 0.8231, 0.25], ["O", "8f", 0.0887, 0.4003, 0.0693], ["O", "8f", 0.1869, 0.1149, 0.2708]], "relaxed_in": "r²SCAN+U (U = 2.5 eV on Fe)", "starting_structure": "a calculated one from the Alexandria database"}, "ground_state": {"method": "r²SCAN+U", "program": "dft", "energy_above_hull_meV_per_atom": 201, "band_gap_eV": 1.75, "band_gap_with_spin_orbit_eV": 1.39, "magnetic_order": "antiferromagnetic"}, "notes_on_the_results": {"notes": ["The gap with spin–orbit coupling is HSE06's, less the 0.36 eV that the coupling takes from the gap in r²SCAN+U on this structure."]}, "run_times": {"this_property": ["HSE06 single point with band energies (16 atoms, 30 k-points, bands at 8 k-points, spin-polarised): 9.2 min on 16 vCPUs (Intel Xeon)."]}}